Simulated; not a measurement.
{"formula": "Sb2AsS2", "space_group": "C2/m", "property": "quasiparticle band gap", "method": {"name": "G₀W₀ from r²SCAN, without phonons or spin–orbit coupling, but for the values that name the coupling", "program": "dft", "known_error": "In our tests on 16 semiconductors with heavy atoms, none an oxide, G₀W₀ from r²SCAN missed the measured band gap by 0.2 eV on average without spin–orbit coupling, and by 0.13 with it."}, "notes": ["For the gap with spin–orbit coupling, each band edge is moved as the coupling moves it in r²SCAN.", "The DFT code gives the quasiparticle levels, and our own scripts extrapolate them in plane waves and k-points and interpolate them onto a denser mesh of k-points.", "Coordinates of k are in the reciprocal axes of the conventional cell."], "structure": {"cell": {"a": 10.886, "b": 3.95, "c": 12.748, "beta": 116.45}, "sites": [["Sb", "4i", 0.0499, 0, 0.3301], ["Sb", "4i", 0.1909, 0, 0.1011], ["As", "4i", 0.3949, 0, 0.5117], ["S", "4i", 0.2037, 0, 0.737], ["S", "4i", 0.3996, 0, 0.0748]], "relaxed_in": "r²SCAN+rVV10", "starting_structure": "a measured one from the Crystallography Open Database"}, "values": {"band_gap_eV": 0.72, "gap_type": "indirect", "valence_top_at": "zone-boundary point k = (1, 0, −1)", "conduction_bottom_at": "zone-boundary point k = (1, 0, −0.5)", "least_direct_gap_eV": 0.91, "least_direct_gap_at": "near k = (0.96, 0, −0.06)", "numerical_error_eV": 0.06, "quasiparticle_weight_at_valence_top": 0.77, "quasiparticle_weight_at_conduction_bottom": 0.78, "gap_between_the_same_states_in_r²SCAN_eV": 0.37, "gap_between_the_same_states_with_bare_exchange_eV": 4.5, "band_gap_with_spin_orbit_eV": 0.69, "least_direct_gap_with_spin_orbit_eV": 0.86}, "ground_state": {"method": "r²SCAN+rVV10", "program": "dft", "energy_above_hull_meV_per_atom": 0, "band_gap_eV": 0.35, "band_gap_with_spin_orbit_eV": 0.32, "magnetic_order": "none"}, "notes_on_the_results": {"notes": ["G₀W₀ starts from r²SCAN without rVV10, whose gap on this structure is 0.37 eV.", "At their nearest, the two edges' k-points lie 0.28 Å⁻¹ apart.", "On 72 k-points, with the screening and the empty bands cut off at 100 eV, G₀W₀'s gap is an unconverged 0.70 eV. Extrapolating the mesh, from 25 and 72 points, changes that by −0.01 eV. Extrapolating the basis, by runs with harder PAW files and cutoffs of up to 260 eV on a coarser mesh, and by a remainder that is fitted to higher cutoffs in small cells, changes it by +0.04 eV. The numerical error is about ±0.06 eV, mostly from the basis.", "G₀W₀ was first run on a pair of k-meshes, to place the band edges. The finer of those is the coarser of the final two. The finest mesh was chosen to come near the edges, and near the ground state's least direct gap. The times include all three, and the middle one twice."]}, "run_times": {"this_property": ["G₀W₀@r²SCAN quasiparticle energies with their ground state, 6 runs (10 atoms): from 17 s (3 k-points, 669 bands, 105 eV screening cutoff) to 3.2 min (72 k-points, 614 bands, 100 eV screening cutoff) on 4 vCPUs, summing to 5.6 min.", "G₀W₀@r²SCAN quasiparticle energies with their ground state, 2 runs (10 atoms): 13 s (25 k-points, 614 bands, 100 eV screening cutoff) and 35 s (3 k-points, 2,405 bands, 260 eV screening cutoff) on 16 vCPUs (AMD EPYC).", "r²SCAN+rVV10 single point with band energies, 3 runs (10 atoms, 120 k-points): from 9 s (bands at 1 k-point) to 42 s (bands at 19 k-points) on 4 vCPUs, summing to 63 s.", "r²SCAN single point, 2 runs (10 atoms): 12 s (36 k-points) and 15 s (180 k-points) on 4 vCPUs (AMD EPYC).", "r²SCAN single point with band energies (10 atoms, 120 k-points, bands at 169 k-points): 12 s on 16 vCPUs (AMD EPYC).", "r²SCAN single point with band energies, 4 runs (10 atoms, 120 k-points): from 10 s (bands at 10 k-points) to 15 s (bands at 20 k-points) on 4 vCPUs (AMD EPYC), summing to 49 s.", "r²SCAN+SOC single point with band energies (10 atoms, 100 k-points, with a search for the band edges over many further k-points): 16 s on 16 vCPUs (AMD EPYC).", "Together these used 52 vCPU-minutes."]}}